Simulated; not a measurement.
{"series": "On surfaces of HfO₂ that end in a halide, a metal atom takes 1 HCOO in exchange for the surface's halide", "what_changes": "the face or the site", "about": "These values are gathered from the members' own records, and the series may have further members that aren't given here. A pair of members is compared in the methods that have both. The methods disagree on it if two put it in opposite orders, each by more than any stated margin, and it's otherwise too close to tell if one is within that margin. Signs are counted likewise. A percentage is null where the mean size is within the margin. Agreement between methods doesn't show that they're right.", "quantities": [{"quantity": "the energy to take up the last ligand from its acid, in eV", "methods_and_checks": ["A model of a step in thermal atomic layer etching. Materials and reagents are varied systematically, so this pair needn't be a known or workable etch. Each value is the energy of its equation's right side less the left, so a large positive one is a very unfavourable step. What isn't in square brackets is a gas. Each gas is the one written molecule, though some would condense or form dimers, as those of Al and Ga do strongly. Plane-wave PAW DFT, with no zero-point terms. Learned potentials proposed the structures, r²SCAN+rVV10 converged them, and any other method is a single point on those. RPBE has no dispersion term, so can put a state that dispersion binds, as it does a large adsorbed molecule, far too high. This sort missed our check against the temperatures at which chlorosilanes and TiCl₄ begin to etch fluoride powders, which tests only an order. Over 17 cases, the energy of an atom's whole removal from one flat face in r²SCAN+rVV10 put 28 of 38 like pairs (74%) in the measured order, where the mark was 75% and chance gives 50%. Those cases rest on seven slabs, and no other ligand or sort of surface was tested. With two or more ligands on the atom, one search alone can miss a far lower form. "], "members": [{"member": "amorphous HfO₂ with 6.7 F per nm²", "note": "[surface] + HCOOH → [Hf with 1 HCOO] + HF. It starts from a rebuilt surface, 0.21 eV below the prepared one in r²SCAN+rVV10, in which the Hf atom has 5 F and 1 O as neighbours. An O and an F beside that atom have traded sites. With 1 HCOO, 1 of the surface's own O has changed site. That state's energy includes this, on which the methods can differ much. The whole face can rebuild to a lower form. Its own record lists a doubt.", "r²SCAN+rVV10": -0.21, "HSE06-D3(BJ)": -0.07, "rev-vdW-DF2": 0.03, "ωB97M-V": -0.35}, {"member": "chlorinated monoclinic HfO₂(-111), with 9.2 Cl per nm²", "note": "[surface] + HCOOH → [Hf with 1 HCOO] + HCl. It starts from a rebuilt surface, 0.76 eV below the prepared one in r²SCAN+rVV10, in which the Hf atom has already come out onto the surface, 3.2 Å from its site, and has 5 Cl and 1 O as neighbours. Some O and Cl have also changed sites. With 1 HCOO, 1 of the surface's own O has changed site. That state's energy includes this, on which the methods can differ much. With 1 HCOO, the Hf atom has moved 3.9 Å from its place in the rebuilt surface. Its own record lists a doubt.", "r²SCAN+rVV10": -0.66, "HSE06-D3(BJ)": -0.53, "rev-vdW-DF2": -0.55, "RPBE": 0.04, "ωB97M-V": -0.72}, {"member": "fluorinated monoclinic HfO₂(-111), with 18.3 F per nm²", "note": "[surface] + HCOOH → [Hf with 1 HCOO] + HF. It starts from a rebuilt surface, 1.19 eV below the prepared one in r²SCAN+rVV10, in which the Hf atom has already come out onto the surface, 6.3 Å from its site, and has 6 F as neighbours. An O and an F have also traded sites 8 Å from that atom, which gives 0.2 eV of that gain. With 1 HCOO, 1 of the surface's own O has changed site. That state's energy includes this, on which the methods can differ much. With 1 HCOO, the Hf atom has moved 6.6 Å from its place in the rebuilt surface. The whole face can rebuild to a lower form. Its own record lists a doubt.", "r²SCAN+rVV10": -0.56, "HSE06-D3(BJ)": -0.48, "rev-vdW-DF2": -0.25, "RPBE": 0.88, "ωB97M-V": -0.63}]}, {"quantity": "the energy for the atom to leave with its ligands, in eV", "methods_and_checks": ["A model of a step in thermal atomic layer etching. Materials and reagents are varied systematically, so this pair needn't be a known or workable etch. Each value is the energy of its equation's right side less the left, so a large positive one is a very unfavourable step. What isn't in square brackets is a gas. Each gas is the one written molecule, though some would condense or form dimers, as those of Al and Ga do strongly. Plane-wave PAW DFT, with no zero-point terms. Learned potentials proposed the structures, r²SCAN+rVV10 converged them, and any other method is a single point on those. RPBE has no dispersion term, so can put a state that dispersion binds, as it does a large adsorbed molecule, far too high. This sort missed our check against the temperatures at which chlorosilanes and TiCl₄ begin to etch fluoride powders, which tests only an order. Over 17 cases, the energy of an atom's whole removal from one flat face in r²SCAN+rVV10 put 28 of 38 like pairs (74%) in the measured order, where the mark was 75% and chance gives 50%. Those cases rest on seven slabs, and no other ligand or sort of surface was tested. With two or more ligands on the atom, one search alone can miss a far lower form. "], "members": [{"member": "amorphous HfO₂ with 6.7 F per nm²", "note": "[Hf with 1 HCOO] → [vacancy] + HfF₃(HCOO). It starts from a rebuilt surface, 0.21 eV below the prepared one in r²SCAN+rVV10, in which the Hf atom has 5 F and 1 O as neighbours. An O and an F beside that atom have traded sites. With 1 HCOO, 1 of the surface's own O has changed site. That state's energy includes this, on which the methods can differ much. Around the vacancy, 1 of the surface's own O has changed site. That state's energy includes this, on which the methods can differ much. The whole face can rebuild to a lower form. Its own record lists a doubt.", "r²SCAN+rVV10": 4.91, "HSE06-D3(BJ)": 4.54, "rev-vdW-DF2": 3.86, "ωB97M-V": 5.17}, {"member": "chlorinated monoclinic HfO₂(-111), with 9.2 Cl per nm²", "note": "[Hf with 1 HCOO] → [vacancy] + HfCl₃(HCOO). It starts from a rebuilt surface, 0.76 eV below the prepared one in r²SCAN+rVV10, in which the Hf atom has already come out onto the surface, 3.2 Å from its site, and has 5 Cl and 1 O as neighbours. Some O and Cl have also changed sites. With 1 HCOO, 1 of the surface's own O has changed site. That state's energy includes this, on which the methods can differ much. With 1 HCOO, the Hf atom has moved 3.9 Å from its place in the rebuilt surface. Around the vacancy, 1 of the surface's own O has changed site. That state's energy includes this, on which the methods can differ much. Its own record lists a doubt.", "r²SCAN+rVV10": 3.02, "HSE06-D3(BJ)": 3.23, "rev-vdW-DF2": 2.54, "ωB97M-V": 3.29}, {"member": "fluorinated monoclinic HfO₂(-111), with 18.3 F per nm²", "note": "[Hf with 1 HCOO] → [vacancy] + HfF₃(HCOO). It starts from a rebuilt surface, 1.19 eV below the prepared one in r²SCAN+rVV10, in which the Hf atom has already come out onto the surface, 6.3 Å from its site, and has 6 F as neighbours. An O and an F have also traded sites 8 Å from that atom, which gives 0.2 eV of that gain. With 1 HCOO, 1 of the surface's own O has changed site. That state's energy includes this, on which the methods can differ much. With 1 HCOO, the Hf atom has moved 6.6 Å from its place in the rebuilt surface. The whole face can rebuild to a lower form. Its own record lists a doubt.", "r²SCAN+rVV10": 3.52, "HSE06-D3(BJ)": 3.27, "rev-vdW-DF2": 2.7, "RPBE": 0.55, "ωB97M-V": 3.66}]}, {"quantity": "the energy of the whole removal from this site, in eV", "methods_and_checks": ["A model of a step in thermal atomic layer etching. Materials and reagents are varied systematically, so this pair needn't be a known or workable etch. Each value is the energy of its equation's right side less the left, so a large positive one is a very unfavourable step. What isn't in square brackets is a gas. Each gas is the one written molecule, though some would condense or form dimers, as those of Al and Ga do strongly. Plane-wave PAW DFT, with no zero-point terms. Learned potentials proposed the structures, r²SCAN+rVV10 converged them, and any other method is a single point on those. RPBE has no dispersion term, so can put a state that dispersion binds, as it does a large adsorbed molecule, far too high. This sort missed our check against the temperatures at which chlorosilanes and TiCl₄ begin to etch fluoride powders, which tests only an order. Over 17 cases, the energy of an atom's whole removal from one flat face in r²SCAN+rVV10 put 28 of 38 like pairs (74%) in the measured order, where the mark was 75% and chance gives 50%. Those cases rest on seven slabs, and no other ligand or sort of surface was tested. With two or more ligands on the atom, one search alone can miss a far lower form. "], "members": [{"member": "amorphous HfO₂ with 6.7 F per nm²", "note": "[surface] + HCOOH → [vacancy] + HfF₃(HCOO) + HF. It starts from a rebuilt surface, 0.21 eV below the prepared one in r²SCAN+rVV10, in which the Hf atom has 5 F and 1 O as neighbours. An O and an F beside that atom have traded sites. Around the vacancy, 1 of the surface's own O has changed site. That state's energy includes this, on which the methods can differ much. The whole face can rebuild to a lower form. Its own record lists a doubt.", "r²SCAN+rVV10": 4.71, "HSE06-D3(BJ)": 4.47, "rev-vdW-DF2": 3.89, "RPBE": 2.38, "ωB97M-V": 4.82}, {"member": "chlorinated monoclinic HfO₂(-111), with 9.2 Cl per nm²", "note": "[surface] + HCOOH → [vacancy] + HfCl₃(HCOO) + HCl. It starts from a rebuilt surface, 0.76 eV below the prepared one in r²SCAN+rVV10, in which the Hf atom has already come out onto the surface, 3.2 Å from its site, and has 5 Cl and 1 O as neighbours. Some O and Cl have also changed sites. Around the vacancy, 1 of the surface's own O has changed site. That state's energy includes this, on which the methods can differ much. Its own record lists a doubt.", "r²SCAN+rVV10": 2.37, "HSE06-D3(BJ)": 2.7, "rev-vdW-DF2": 2.0, "ωB97M-V": 2.58}, {"member": "fluorinated monoclinic HfO₂(-111), with 18.3 F per nm²", "note": "[surface] + HCOOH → [vacancy] + HfF₃(HCOO) + HF. It starts from a rebuilt surface, 1.19 eV below the prepared one in r²SCAN+rVV10, in which the Hf atom has already come out onto the surface, 6.3 Å from its site, and has 6 F as neighbours. An O and an F have also traded sites 8 Å from that atom, which gives 0.2 eV of that gain. The whole face can rebuild to a lower form. Its own record lists a doubt.", "r²SCAN+rVV10": 2.96, "HSE06-D3(BJ)": 2.79, "rev-vdW-DF2": 2.45, "RPBE": 1.43, "ωB97M-V": 3.02}]}]}